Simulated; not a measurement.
{"pair": "Sc–Re", "atomic_numbers": [21, 75], "series": ["Short-range repulsion between Sc and another atom", "Short-range repulsion between Re and another atom"], "about": "The energy of two neutral atoms as they're pushed together, over that of the separate atoms in the same method. It sets how an ion scatters and slows in plasma etching, sputtering and implantation. Each value is that of the lowest electronic state found with the nuclei at rest. A real collision can be too fast to stay in that state, and can eject electrons, and in a solid the neighbours change the last few eV.", "method": "All-electron calculations in PySCF, spin-unrestricted, with scalar relativity (spin-free X2C), Gaussian nuclei, density fitting and no spin–orbit coupling. The basis is Dyall's uncontracted all-electron triple-zeta one, to which we added even-tempered diffuse functions, and d and f functions in its gaps. It has no counterpoise correction. Of the functionals, r²SCAN is the main one, and only ωB97M-V has a term for dispersion.", "search": "At each distance r²SCAN searched the spins and the numbers of filled σ, π, δ and φ orbitals, in the like double-zeta basis, with real orbitals and the symmetry C2v. It moved one electron at a time, tried the neighbouring distances' configurations and orbitals, and tried opposite spins on the two atoms. The other methods ranked up to twelve of its configurations within 2 eV of its lowest, in that basis. Its own lowest few and each of theirs were then run in the triple-zeta basis, where each method gives its lowest. They all start from r²SCAN's orbitals, so they can miss a state that it puts higher or lacks, as where Hartree–Fock would part the two spins further, or slide into another of the same symmetry. No solution's stability was tested, so one may be a saddle point, and too high. For each free atom, up to eight within 2 eV were run in every method. A d-block atom was also run from every high-spin filling of its s and d orbitals, and of their hybrids. Under about 100 eV, Hartree–Fock then made a like search of its own for the pair, and gives the lower of its two results. MP2 and CCSD(T) weren't run on that search's states.", "correlated_methods": "CCSD(T) is unrestricted MP2 in the triple-zeta basis, plus the difference between CCSD(T) and MP2 in the double-zeta one, without its highest empty orbitals. For the pair it's the lowest over the configurations that are lowest in r²SCAN, ωB97M-V or MP2. A run with an amplitude over 0.6 has broken down, and isn't counted, for the pair or for an atom. CCSD(T) also needs the same Hartree–Fock determinant in both bases. So under 100 eV it isn't given where a jump in the difference between their MP2 correlation energies suggests otherwise, as at about 0.2% of points. MP2 and CCSD(T) correlate the outer 40 of the 96 electrons, and are given only at distances where a gap still lies between those and the rest. In MP2 tests of four heavy pairs that freeze shallow shells, that raised the repulsion by up to 4% at 20 to 110 eV, and by up to 16% at a few eV.", "formulas": "ZBL, Kr–C and Molière aren't calculations of this pair. They're the general screened Coulomb formulas that simulators of sputtering and implantation use, with the last two on Firsov's screening length, as in SDTrimSP's manual (Mutzke et al., report IPP 2019-02).", "numerical_checks": "A sample of 89 pairs was searched again, about twice as widely. Atoms with open d shells are the hardest to search, and there is one such atom in 39 of those pairs, and two in 14. Of the sample's 1845 distances, the second search was over 0.05 eV lower at 5 (at worst by 0.08 eV, for Mg–La at 2.2 Å, or 4% of its energy of 2.11 eV), and the first at 4 (at worst by 0.12 eV, for Br–Zr at 2 Å, or 7.1% of its energy of -1.67 eV). At 24 test geometries of 12 pairs, a much finer grid, exact integrals on the same density, and dropping fewer nearly dependent functions each moved r²SCAN's repulsion by at most 0.004 eV, and at most 0.7%.", "lab_check": "This sort of pair hasn't been checked against measurements, which we have only for pairs of noble gases. Pairs of noble gases missed our check against 26 curves of 14 pairs, which were fitted to the scattering of fast beams between 1954 and 1974, and mostly come from one review (Leonas, Sov. Phys. Usp. 15, 266 (1973)). At the middles of those curves, from 0.4 to 78 eV, r²SCAN's closest approach is off by a mean 5.4% (the mark was 5%, the signed mean is +3.7% and the worst 13%), CCSD(T)'s by 5.4% and the ZBL formula's by 9.7%. In its changes between pairs, of a mean 0.61 Å, r²SCAN is off by 21% (the mark was a third), with the right sign in 219 of the 222 over 0.1 Å.", "doubts": ["All the methods lack spin–orbit coupling, which is strong in Re. In rough tests of six pairs with W, Pt, Pb or Bi (smeared r²SCAN without spin, in the double-zeta basis), it raised the repulsion by 8 to 48% at 2 to 5 eV, and moved it by up to 5% near 35 eV, and by at most 0.6% over 200 eV. So the last few eV are probably too low, and the free atom's spin needn't be the real one's.", "Some of these results are doubtful; see the notes after them."], "free_atoms_in_r²SCAN": {"Sc": {"spin": 1, "highest_filled_level_eV": -3.69}, "Re": {"spin": 5, "highest_filled_level_eV": -4.91}}, "energies_eV": [{"distance_Å": 0.3, "r²SCAN": 8893.4, "LDA": 8875.1, "PBE0": 8889.3, "ωB97M-V": 8893.7, "Hartree–Fock": 8897.8, "ZBL": 9681.2, "Kr–C": 9010.7, "Molière": 9591.6}, {"distance_Å": 0.35, "r²SCAN": 5941.5, "LDA": 5925.4, "PBE0": 5938.2, "ωB97M-V": 5942.0, "Hartree–Fock": 5947.0, "ZBL": 6488.7, "Kr–C": 6017.8, "Molière": 6704.6}, {"distance_Å": 0.4, "r²SCAN": 4070.2, "LDA": 4056.7, "PBE0": 4067.8, "ωB97M-V": 4070.8, "Hartree–Fock": 4075.8, "MP2": 4068.6, "CCSD(T)": 4070.7, "ZBL": 4501.1, "Kr–C": 4150.4, "Molière": 4832.2}, {"distance_Å": 0.45, "r²SCAN": 2846.7, "LDA": 2835.5, "PBE0": 2845.4, "ωB97M-V": 2847.6, "Hartree–Fock": 2852.8, "MP2": 2843.3, "CCSD(T)": 2846.2, "ZBL": 3209.4, "Kr–C": 2937.8, "Molière": 3559.4}, {"distance_Å": 0.5, "r²SCAN": 2041.5, "LDA": 2031.8, "PBE0": 2040.8, "ωB97M-V": 2042.7, "Hartree–Fock": 2048.5, "MP2": 2037.7, "CCSD(T)": 2041.2, "ZBL": 2340.2, "Kr–C": 2124.7, "Molière": 2664.2}, {"distance_Å": 0.6, "r²SCAN": 1120.4, "LDA": 1112.7, "PBE0": 1120.4, "ωB97M-V": 1122.0, "Hartree–Fock": 1128.9, "MP2": 1117.2, "CCSD(T)": 1120.8, "ZBL": 1311.0, "Kr–C": 1170.4, "Molière": 1544.0}, {"distance_Å": 0.7, "r²SCAN": 641.8, "LDA": 635.3, "PBE0": 642.3, "ωB97M-V": 643.8, "Hartree–Fock": 651.9, "MP2": 638.7, "CCSD(T)": 642.9, "ZBL": 774.1, "Kr–C": 679.7, "Molière": 923.3}, {"distance_Å": 0.8, "r²SCAN": 370.9, "LDA": 365.5, "PBE0": 371.6, "ωB97M-V": 373.0, "Hartree–Fock": 381.2, "MP2": 367.5, "CCSD(T)": 372.1, "ZBL": 475.2, "Kr–C": 410.3, "Molière": 564.2}, {"distance_Å": 0.9, "r²SCAN": 217.6, "LDA": 213.1, "PBE0": 218.3, "ωB97M-V": 219.6, "Hartree–Fock": 227.4, "MP2": 214.6, "CCSD(T)": 218.9, "ZBL": 300.8, "Kr–C": 254.9, "Molière": 350.4}, {"distance_Å": 1.0, "r²SCAN": 130.0, "LDA": 126.1, "PBE0": 130.7, "ωB97M-V": 131.8, "Hartree–Fock": 139.4, "MP2": 127.5, "CCSD(T)": 131.5, "ZBL": 195.2, "Kr–C": 161.7, "Molière": 220.3}, {"distance_Å": 1.1, "r²SCAN": 78.26, "LDA": 74.73, "PBE0": 78.93, "ωB97M-V": 80.05, "Hartree–Fock": 87.51, "MP2": 76.08, "CCSD(T)": 79.87, "ZBL": 129.6, "Kr–C": 104.3, "Molière": 140.0}, {"distance_Å": 1.2, "r²SCAN": 46.6, "LDA": 43.3, "PBE0": 47.23, "ωB97M-V": 48.34, "Hartree–Fock": 55.67, "MP2": 44.57, "CCSD(T)": 48.21, "ZBL": 87.65, "Kr–C": 68.04, "Molière": 89.66}, {"distance_Å": 1.3, "r²SCAN": 26.84, "LDA": 23.72, "PBE0": 27.45, "ωB97M-V": 28.52, "Hartree–Fock": 35.69, "MP2": 24.85, "CCSD(T)": 28.36, "ZBL": 60.37, "Kr–C": 44.83, "Molière": 57.83}, {"distance_Å": 1.4, "r²SCAN": 14.61, "LDA": 11.67, "PBE0": 15.22, "ωB97M-V": 16.26, "Hartree–Fock": 23.08, "MP2": 12.6, "CCSD(T)": 16.0, "ZBL": 42.25, "Kr–C": 29.77, "Molière": 37.52}, {"distance_Å": 1.5, "r²SCAN": 7.319, "LDA": 4.521, "PBE0": 7.952, "ωB97M-V": 8.954, "Hartree–Fock": 15.04, "MP2": 5.273, "CCSD(T)": 8.573, "ZBL": 30.01, "Kr–C": 19.89, "Molière": 24.47}, {"distance_Å": 1.6, "r²SCAN": 2.76, "LDA": 0.479, "PBE0": 3.523, "ωB97M-V": 4.576, "Hartree–Fock": 10.32, "MP2": 1.186, "CCSD(T)": 4.263, "ZBL": 21.61, "Kr–C": 13.36, "Molière": 16.03}, {"distance_Å": 1.8, "r²SCAN": -1.149, "LDA": -3.217, "PBE0": -0.303, "ωB97M-V": 0.743, "Hartree–Fock": 5.272, "MP2": -1.607, "CCSD(T)": 0.295, "ZBL": 11.61, "Kr–C": 6.102, "Molière": 6.959}, {"distance_Å": 2.0, "r²SCAN": -2.507, "LDA": -4.506, "PBE0": -1.806, "ωB97M-V": -0.711, "Hartree–Fock": 3.079, "MP2": -2.911, "CCSD(T)": -0.785, "ZBL": 6.484, "Kr–C": 2.824, "Molière": 3.058}], "closest_approach": {"about": "The turning point of a head-on collision with that energy in the centre-of-mass frame, by interpolating each method's energies.", "values": [{"energy_eV": 1, "distance_Å": {"r²SCAN": 1.665, "LDA": 1.583, "PBE0": 1.707, "ωB97M-V": 1.779, "MP2": 1.608, "CCSD(T)": 1.74, "ZBL": 2.712, "Kr–C": 2.274, "Molière": 2.276}, "formulas'_errors_in_%_of_r²SCAN's_distance": {"ZBL": 62.9, "Kr–C": 36.6, "Molière": 36.7}, "of_the_methods_but_Hartree–Fock": {"spread_in_%_of_r²SCAN's_distance": 11.7, "against_ZBL": "all stop the atoms closer together"}}, {"energy_eV": 3, "distance_Å": {"r²SCAN": 1.593, "LDA": 1.531, "PBE0": 1.618, "ωB97M-V": 1.659, "MP2": 1.546, "CCSD(T)": 1.642, "ZBL": 2.282, "Kr–C": 1.984, "Molière": 2.005}, "formulas'_errors_in_%_of_r²SCAN's_distance": {"ZBL": 43.3, "Kr–C": 24.6, "Molière": 25.9}, "of_the_methods_but_Hartree–Fock": {"spread_in_%_of_r²SCAN's_distance": 8.0, "against_ZBL": "all stop the atoms closer together"}}, {"energy_eV": 10, "distance_Å": {"r²SCAN": 1.457, "LDA": 1.419, "PBE0": 1.466, "ωB97M-V": 1.482, "Hartree–Fock": 1.609, "MP2": 1.43, "CCSD(T)": 1.476, "ZBL": 1.85, "Kr–C": 1.673, "Molière": 1.713}, "formulas'_errors_in_%_of_r²SCAN's_distance": {"ZBL": 26.9, "Kr–C": 14.8, "Molière": 17.5}, "of_the_methods_but_Hartree–Fock": {"spread_in_%_of_r²SCAN's_distance": 4.3, "against_ZBL": "all stop the atoms closer together"}}, {"energy_eV": 30, "distance_Å": {"r²SCAN": 1.28, "LDA": 1.262, "PBE0": 1.284, "ωB97M-V": 1.291, "Hartree–Fock": 1.34, "MP2": 1.269, "CCSD(T)": 1.29, "ZBL": 1.5, "Kr–C": 1.398, "Molière": 1.452}, "formulas'_errors_in_%_of_r²SCAN's_distance": {"ZBL": 17.2, "Kr–C": 9.2, "Molière": 13.4}, "of_the_methods_but_Hartree–Fock": {"spread_in_%_of_r²SCAN's_distance": 2.2, "against_ZBL": "all stop the atoms closer together"}}, {"energy_eV": 100, "distance_Å": {"r²SCAN": 1.052, "LDA": 1.045, "PBE0": 1.053, "ωB97M-V": 1.055, "Hartree–Fock": 1.071, "MP2": 1.047, "CCSD(T)": 1.055, "ZBL": 1.166, "Kr–C": 1.11, "Molière": 1.175}, "formulas'_errors_in_%_of_r²SCAN's_distance": {"ZBL": 10.8, "Kr–C": 5.5, "Molière": 11.8}, "of_the_methods_but_Hartree–Fock": {"spread_in_%_of_r²SCAN's_distance": 1.0, "against_ZBL": "all stop the atoms closer together"}}, {"energy_eV": 300, "distance_Å": {"r²SCAN": 0.839, "LDA": 0.836, "PBE0": 0.84, "ωB97M-V": 0.841, "Hartree–Fock": 0.846, "MP2": 0.837, "CCSD(T)": 0.84, "ZBL": 0.901, "Kr–C": 0.865, "Molière": 0.933}, "formulas'_errors_in_%_of_r²SCAN's_distance": {"ZBL": 7.3, "Kr–C": 3.1, "Molière": 11.2}, "of_the_methods_but_Hartree–Fock": {"spread_in_%_of_r²SCAN's_distance": 0.5, "against_ZBL": "all stop the atoms closer together"}}, {"energy_eV": 1000, "distance_Å": {"r²SCAN": 0.62, "LDA": 0.619, "PBE0": 0.62, "ωB97M-V": 0.62, "Hartree–Fock": 0.622, "MP2": 0.619, "CCSD(T)": 0.62, "ZBL": 0.65, "Kr–C": 0.628, "Molière": 0.684}, "formulas'_errors_in_%_of_r²SCAN's_distance": {"ZBL": 4.9, "Kr–C": 1.3, "Molière": 10.4}, "of_the_methods_but_Hartree–Fock": {"spread_in_%_of_r²SCAN's_distance": 0.3, "against_ZBL": "all stop the atoms closer together"}}, {"energy_eV": 3000, "distance_Å": {"r²SCAN": 0.4424, "LDA": 0.4419, "PBE0": 0.4424, "ωB97M-V": 0.4425, "Hartree–Fock": 0.4427, "MP2": 0.4423, "CCSD(T)": 0.4424, "ZBL": 0.4604, "Kr–C": 0.4469, "Molière": 0.4792}, "formulas'_errors_in_%_of_r²SCAN's_distance": {"ZBL": 4.1, "Kr–C": 1.0, "Molière": 8.3}, "of_the_methods_but_Hartree–Fock": {"spread_in_%_of_r²SCAN's_distance": 0.1, "against_ZBL": "all stop the atoms closer together"}}]}, "momentum_transfer_cross_section": {"about": "The classical scattering integral of 1 − cos θ over the impact area, at that energy in the centre-of-mass frame, by our own quadrature. A calculated curve counts only where it's positive, so the pair's attraction is left out. The nuclear stopping is the energy that the moving atom loses to one at rest, integrated over the impact area, and so is that area times half its loss in a head-on collision. It's for the elements' mean masses, and leaves out electronic stopping.", "values": [{"energy_eV": 100, "area_Å²": {"r²SCAN": 3.97, "LDA": 3.91, "PBE0": 3.98, "ωB97M-V": 3.99, "MP2": 3.94, "CCSD(T)": 3.99, "ZBL": 4.97, "Kr–C": 4.46, "Molière": 4.93}, "formulas'_errors_in_%_of_r²SCAN's_area": {"ZBL": 25.0, "Kr–C": 12.2, "Molière": 24.2}, "nuclear_stopping": {"Sc on Re": {"energy_in_the_laboratory_eV": 124, "eV_Å²": {"r²SCAN": 154.0, "ZBL": 193.0}}, "Re on Sc": {"energy_in_the_laboratory_eV": 514, "eV_Å²": {"r²SCAN": 640.0, "ZBL": 800.0}}}}, {"energy_eV": 300, "area_Å²": {"r²SCAN": 2.6, "LDA": 2.58, "PBE0": 2.6, "ωB97M-V": 2.6, "MP2": 2.58, "CCSD(T)": 2.6, "ZBL": 3.03, "Kr–C": 2.79, "Molière": 3.2}, "formulas'_errors_in_%_of_r²SCAN's_area": {"ZBL": 16.8, "Kr–C": 7.5, "Molière": 23.4}, "nuclear_stopping": {"Sc on Re": {"energy_in_the_laboratory_eV": 372, "eV_Å²": {"r²SCAN": 303.0, "ZBL": 354.0}}, "Re on Sc": {"energy_in_the_laboratory_eV": 1543, "eV_Å²": {"r²SCAN": 1260.0, "ZBL": 1470.0}}}}, {"energy_eV": 1000, "area_Å²": {"r²SCAN": 1.48, "LDA": 1.48, "PBE0": 1.48, "ωB97M-V": 1.48, "MP2": 1.48, "CCSD(T)": 1.48, "ZBL": 1.64, "Kr–C": 1.53, "Molière": 1.81}, "formulas'_errors_in_%_of_r²SCAN's_area": {"ZBL": 10.7, "Kr–C": 3.1, "Molière": 22.0}, "nuclear_stopping": {"Sc on Re": {"energy_in_the_laboratory_eV": 1241, "eV_Å²": {"r²SCAN": 576.0, "ZBL": 638.0}}, "Re on Sc": {"energy_in_the_laboratory_eV": 5142, "eV_Å²": {"r²SCAN": 2390.0, "ZBL": 2640.0}}}}, {"energy_eV": 3000, "area_Å²": {"r²SCAN": 0.789, "LDA": 0.787, "PBE0": 0.788, "ωB97M-V": 0.789, "MP2": 0.788, "CCSD(T)": 0.788, "ZBL": 0.858, "Kr–C": 0.806, "Molière": 0.947}, "formulas'_errors_in_%_of_r²SCAN's_area": {"ZBL": 8.8, "Kr–C": 2.2, "Molière": 20.1}, "nuclear_stopping": {"Sc on Re": {"energy_in_the_laboratory_eV": 3724, "eV_Å²": {"r²SCAN": 920.0, "ZBL": 1000.0}}, "Re on Sc": {"energy_in_the_laboratory_eV": 15426, "eV_Å²": {"r²SCAN": 3810.0, "ZBL": 4150.0}}}}]}, "electronic_states": {"about": "In r²SCAN. The screening is the energy as a share of the bare nuclei's repulsion. The spin is the excess of electrons with one spin over those with the other, or 2S. Where S² is well over S(S + 1), the determinant mixes several spin states, and its spin needn't be the true ground state's. Other methods' spins are given where their lowest configuration's differs. A dipole is positive if the second atom's end is. The next configuration's energy is over the lowest's, and is given only where one that was run lies within 1 eV. It has to differ in its numbers of σ, π, δ or φ electrons, or of doubly filled orbitals.", "values": [{"distance_Å": 0.3, "screening": 0.118, "electrons": "35 σ, 41 π, 16 δ, 4 φ", "spin": 2, "S²": 2.02, "highest_filled_level_eV": -3.73, "dipole_D": 0.22, "spin_in_other_methods": {"ωB97M-V": 0, "Hartree–Fock": 0}, "next_configuration_eV": 0.44, "starts_tried": 13}, {"distance_Å": 0.35, "screening": 0.0917, "electrons": "36 σ, 40 π, 16 δ, 4 φ", "spin": 0, "S²": 0.0, "highest_filled_level_eV": -4.62, "dipole_D": 3.45, "starts_tried": 11}, {"distance_Å": 0.4, "screening": 0.0718, "electrons": "36 σ, 40 π, 16 δ, 4 φ", "spin": 0, "S²": 0.0, "highest_filled_level_eV": -4.47, "dipole_D": 2.27, "starts_tried": 11}, {"distance_Å": 0.45, "screening": 0.0565, "electrons": "36 σ, 40 π, 16 δ, 4 φ", "spin": 0, "S²": 0.0, "highest_filled_level_eV": -4.34, "dipole_D": 0.29, "starts_tried": 11}, {"distance_Å": 0.5, "screening": 0.045, "electrons": "36 σ, 40 π, 16 δ, 4 φ", "spin": 0, "S²": 0.0, "highest_filled_level_eV": -4.17, "dipole_D": -1.57, "starts_tried": 5}, {"distance_Å": 0.6, "screening": 0.0296, "electrons": "36 σ, 40 π, 16 δ, 4 φ", "spin": 0, "S²": 0.0, "highest_filled_level_eV": -4.06, "dipole_D": -2.18, "starts_tried": 5}, {"distance_Å": 0.7, "screening": 0.0198, "electrons": "36 σ, 40 π, 16 δ, 4 φ", "spin": 0, "S²": 0.0, "highest_filled_level_eV": -4.26, "dipole_D": -1.2, "starts_tried": 6}, {"distance_Å": 0.8, "screening": 0.0131, "electrons": "36 σ, 40 π, 16 δ, 4 φ", "spin": 0, "S²": 0.0, "highest_filled_level_eV": -5.02, "dipole_D": -0.41, "starts_tried": 6}, {"distance_Å": 0.9, "screening": 0.00864, "electrons": "36 σ, 40 π, 16 δ, 4 φ", "spin": 0, "S²": 0.0, "highest_filled_level_eV": -6.1, "dipole_D": 0.44, "starts_tried": 5}, {"distance_Å": 1.0, "screening": 0.00573, "electrons": "36 σ, 40 π, 16 δ, 4 φ", "spin": 0, "S²": 0.0, "highest_filled_level_eV": -5.56, "dipole_D": 0.78, "starts_tried": 5}, {"distance_Å": 1.1, "screening": 0.0038, "electrons": "36 σ, 40 π, 16 δ, 4 φ", "spin": 0, "S²": 0.0, "highest_filled_level_eV": -5.22, "dipole_D": 0.59, "starts_tried": 6}, {"distance_Å": 1.2, "screening": 0.00247, "electrons": "36 σ, 40 π, 16 δ, 4 φ", "spin": 0, "S²": 0.0, "highest_filled_level_eV": -4.63, "dipole_D": 0.12, "starts_tried": 11}, {"distance_Å": 1.3, "screening": 0.00154, "electrons": "36 σ, 40 π, 16 δ, 4 φ", "spin": 0, "S²": 0.0, "highest_filled_level_eV": -3.79, "dipole_D": -0.48, "starts_tried": 15}, {"distance_Å": 1.4, "screening": 0.000902, "electrons": "36 σ, 40 π, 16 δ, 4 φ", "spin": 0, "S²": 0.0, "highest_filled_level_eV": -3.24, "dipole_D": -1.09, "spin_in_other_methods": {"Hartree–Fock": 2}, "next_configuration_eV": 0.84, "starts_tried": 15}, {"distance_Å": 1.5, "screening": 0.000484, "electrons": "36 σ, 40 π, 16 δ, 4 φ", "spin": 0, "S²": 0.0, "highest_filled_level_eV": -2.88, "dipole_D": -1.69, "spin_in_other_methods": {"Hartree–Fock": 2}, "next_configuration_eV": 0.14, "starts_tried": 18}, {"distance_Å": 1.6, "screening": 0.000195, "electrons": "37 σ, 40 π, 15 δ, 4 φ", "spin": 2, "S²": 2.01, "highest_filled_level_eV": -3.6, "dipole_D": -4.67, "spin_in_other_methods": {"MP2": 0}, "next_configuration_eV": 0.49, "starts_tried": 17}, {"distance_Å": 1.8, "screening": -9.12e-05, "electrons": "37 σ, 40 π, 15 δ, 4 φ", "spin": 2, "S²": 2.03, "highest_filled_level_eV": -3.36, "dipole_D": -4.72, "spin_in_other_methods": {"Hartree–Fock": 4, "MP2": 0}, "next_configuration_eV": 0.21, "starts_tried": 19}, {"distance_Å": 2.0, "screening": -0.000221, "electrons": "38 σ, 40 π, 14 δ, 4 φ", "spin": 2, "S²": 2.23, "highest_filled_level_eV": -3.48, "dipole_D": -3.8, "spin_in_other_methods": {"Hartree–Fock": 4, "MP2": 0, "CCSD(T)": 0}, "next_configuration_eV": 0.57, "starts_tried": 22}]}, "convergence_with_the_basis": [{"distance_Å": 0.45, "r²SCAN_eV": {"double_zeta": 2877.1, "triple_zeta": 2846.7, "quadruple_zeta": 2843.8}, "triple_over_quadruple_in_%": 0.1}, {"distance_Å": 0.8, "r²SCAN_eV": {"double_zeta": 380.8, "triple_zeta": 370.9, "quadruple_zeta": 369.4}, "triple_over_quadruple_in_%": 0.4}, {"distance_Å": 1.3, "r²SCAN_eV": {"double_zeta": 28.52, "triple_zeta": 26.84, "quadruple_zeta": 26.5}, "triple_over_quadruple_in_%": 1.3}, {"distance_Å": 1.6, "r²SCAN_eV": {"double_zeta": 3.227, "triple_zeta": 2.76, "quadruple_zeta": 2.685}, "triple_over_quadruple_in_%": 2.8}], "against_VASP": {"about": "How close VASP's PAW files can come. These are other runs than those above: r²SCAN without spin and with Fermi smearing of 0.3 eV, for the pair and its atoms, so that both codes treat spin and occupations alike. The values are free energies. VASP had its PBE-made files, a cubic box of 11 Å and the stated cutoff. Its error is against PySCF with all electrons, and includes those of its frozen cores, its overlapping spheres, its cutoff and its box, and that of PySCF's basis. The box's reached 3.5% in tests with Cs, at 3 eV. VASP's error is given as a percentage only where the all-electron repulsion is over 3 eV. A null is a run that didn't converge or finish, as VASP's may not where its spheres overlap far.", "values": [{"distance_Å": 1.0, "all_electrons_eV": 127.1, "VASP_eV": {"Sc and Re at 400 eV": 26.44, "Sc_sv and Re_pv at 400 eV": 199.8, "Sc_sv_GW and Re_sv_GW at 900 eV": 135.9}, "error_in_%": {"Sc and Re at 400 eV": -79.2, "Sc_sv and Re_pv at 400 eV": 57.2, "Sc_sv_GW and Re_sv_GW at 900 eV": 7.0}}, {"distance_Å": 1.1, "all_electrons_eV": 75.37, "VASP_eV": {"Sc and Re at 400 eV": 15.51, "Sc_sv and Re_pv at 400 eV": 121.1, "Sc_sv_GW and Re_sv_GW at 900 eV": 81.49}, "error_in_%": {"Sc and Re at 400 eV": -79.4, "Sc_sv and Re_pv at 400 eV": 60.7, "Sc_sv_GW and Re_sv_GW at 900 eV": 8.1}}, {"distance_Å": 1.2, "all_electrons_eV": 43.7, "VASP_eV": {"Sc and Re at 400 eV": 7.612, "Sc_sv and Re_pv at 400 eV": 70.34, "Sc_sv_GW and Re_sv_GW at 900 eV": 46.91}, "error_in_%": {"Sc and Re at 400 eV": -82.6, "Sc_sv and Re_pv at 400 eV": 61.0, "Sc_sv_GW and Re_sv_GW at 900 eV": 7.4}}, {"distance_Å": 1.3, "all_electrons_eV": 23.9, "VASP_eV": {"Sc and Re at 400 eV": 2.124, "Sc_sv and Re_pv at 400 eV": 38.47, "Sc_sv_GW and Re_sv_GW at 900 eV": 25.27}, "error_in_%": {"Sc and Re at 400 eV": -91.1, "Sc_sv and Re_pv at 400 eV": 61.0, "Sc_sv_GW and Re_sv_GW at 900 eV": 5.7}}, {"distance_Å": 1.4, "all_electrons_eV": 11.57, "VASP_eV": {"Sc and Re at 400 eV": -1.462, "Sc_sv and Re_pv at 400 eV": 19.15, "Sc_sv_GW and Re_sv_GW at 900 eV": 12.07}, "error_in_%": {"Sc and Re at 400 eV": -112.6, "Sc_sv and Re_pv at 400 eV": 65.5, "Sc_sv_GW and Re_sv_GW at 900 eV": 4.3}}, {"distance_Å": 1.5, "all_electrons_eV": 4.089, "VASP_eV": {"Sc and Re at 400 eV": -3.66, "Sc_sv and Re_pv at 400 eV": 7.952, "Sc_sv_GW and Re_sv_GW at 900 eV": 4.281}, "error_in_%": {"Sc and Re at 400 eV": -189.5, "Sc_sv and Re_pv at 400 eV": 94.5, "Sc_sv_GW and Re_sv_GW at 900 eV": 4.7}}, {"distance_Å": 1.6, "all_electrons_eV": -0.289, "VASP_eV": {"Sc and Re at 400 eV": -4.894, "Sc_sv and Re_pv at 400 eV": 1.726, "Sc_sv_GW and Re_sv_GW at 900 eV": -0.191}}, {"distance_Å": 1.8, "all_electrons_eV": -4.123, "VASP_eV": {"Sc and Re at 400 eV": -5.808, "Sc_sv and Re_pv at 400 eV": -3.491, "Sc_sv_GW and Re_sv_GW at 900 eV": -4.094}}, {"distance_Å": 2.0, "all_electrons_eV": -5.212, "VASP_eV": {"Sc and Re at 400 eV": -5.913, "Sc_sv and Re_pv at 400 eV": -4.992, "Sc_sv_GW and Re_sv_GW at 900 eV": -5.207}}, {"distance_Å": 2.2, "all_electrons_eV": -5.157, "VASP_eV": {"Sc and Re at 400 eV": -5.481, "Sc_sv and Re_pv at 400 eV": -5.065, "Sc_sv_GW and Re_sv_GW at 900 eV": -5.145}}]}, "notes_on_the_results": {"doubts": ["At 1.8 Å a coupled-cluster amplitude is over 0.25, so one determinant describes the pair poorly, and MP2 and CCSD(T) are less sure there.", "At 1.3, 1.4, 1.5, 1.6, 1.8, 2 Å MP2 is over 1.5 eV and over 10% from CCSD(T), so its second order isn't enough there."]}, "run_times": ["a free atom's levels in PySCF, in r²SCAN and then Hartree–Fock, to choose its frozen core, 2 runs (1 atoms): 15 to 19 s each on 16 vCPUs (AMD EPYC).", "all-electron runs of a free atom in PySCF: a search of its configurations in r²SCAN, and then LDA, PBE0, ωB97M-V, Hartree–Fock, MP2 and CCSD(T), 2 runs (1 atoms): 42 to 132 s each on 16 vCPUs (AMD EPYC).", "all-electron runs of the pair at each distance in PySCF: a search of its configurations in r²SCAN, and then LDA, PBE0, ωB97M-V, Hartree–Fock, MP2 and CCSD(T) (2 atoms): 8,241 s on 32 vCPUs (AMD EPYC).", "a search of the pair's configurations, in all-electron Hartree–Fock in PySCF (2 atoms): 6,238 s on 16 vCPUs (Intel Xeon).", "all-electron runs of a free atom in PySCF, from each high-spin filling of its s and d orbitals: r²SCAN, LDA, PBE0, ωB97M-V, Hartree–Fock, MP2 and CCSD(T), 2 runs (1 atoms): 57 to 314 s each on 16 vCPUs (AMD EPYC, Intel Xeon).", "all-electron r²SCAN single points without spin in PySCF, of the pair and its atoms (2 atoms): 345 s on 16 vCPUs (AMD EPYC)."]}